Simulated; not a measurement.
{"formula": "CoF2·2H2O", "space_group": "P-1", "property": "orbital make-up of the electronic states", "method": {"name": "r²SCAN+U+rVV10 (U = 2.3 eV on Co), with Löwdin's projections of the states", "program": "our DFT code", "known_error": "In our tests on eleven compounds of Cr to Ni, VASP's U, which acts on other orbitals than our DFT code's, gave the d states 1 to 9 points more of the valence edge, in one made the lowest empty state another band's, and moved the d states' centre up by up to 0.4 eV and the anion's p down by up to 0.6 in the five where those were compared, while another choice of orbitals often changes a share by 10 to 60% of itself."}, "notes": ["Our DFT code projects the states on free atoms' orbitals, made orthogonal by Löwdin's method, and our own script averages over energy, so counts and shares are approximate.", "A shell's centre is the mean energy of the middle 80% of its filled states, over all its element's atoms, and its marks are the means around their 10% and 90% points. Its count includes its share of the bonds, so a formally empty shell has one too.", "What a shell has below the lowest energy that is counted, as in the 2s bands of N, O and F, is left out, so its count can be short.", "Energies are from the valence-band top, and states are counted down to −12 eV. A shell may have gaps between its marks, so its centre is a mean and needn't be a level. Weight in a distant band can pull a mark far out, and the centre too.", "The U lowers the filled states of the shell that it acts on and raises the empty ones, so these figures depend on its size.", "The shares of the highest filled and the lowest empty state are means over any states that are degenerate with them. Those within 0.3 eV can differ, since a flatter band nearby can outweigh that state.", "The rest of the states lies in shells that aren't named, such as most elements' outer s, or in no orbital, as between the atoms. Most metals' empty p shells aren't projected on, so their neighbours' counts and shares take in part of that weight.", "The remaining notes are on the crystal's structure and ground state.", "In our tests on oxides, the gap in r²SCAN with a U missed measured ones by 0.5 eV on average, and was about as often too wide as too narrow.", "r²SCAN+U+rVV10 can choose the wrong magnetic order, or give one to a crystal that really has none.", "With a U, an order of the d orbitals can distort a crystal far more than it really does."], "caution": "The crystal's structure or ground state is in some doubt; see the notes after the results.", "values": {"filled_shells": {"Co 3d": {"electrons_per_atom": 7.2, "centre_eV": -2.05, "lower_mark_eV": -5.2, "upper_mark_eV": -0.1}, "O 2p": {"electrons_per_atom": 5.1, "centre_eV": -4.57, "lower_mark_eV": -8.1, "upper_mark_eV": -1.6}, "H 1s": {"electrons_per_atom": 0.3, "centre_eV": -7.67, "lower_mark_eV": -8.2, "upper_mark_eV": -5.1}, "F 2p": {"electrons_per_atom": 5.7, "centre_eV": -3.82, "lower_mark_eV": -5.6, "upper_mark_eV": -2.0}}, "shares_within_0.3_eV_of_the_valence_band_top_percent": {"Co 3d": 87, "F 2p": 7, "O 2p": 5}, "shares_within_0.3_eV_of_the_conduction_band_bottom_percent": {"Co 3d": 96, "O 2p": 2, "F 2p": 1, "the rest": 1}, "shares_of_the_highest_filled_state_percent": {"Co 3d": 88, "F 2p": 6, "O 2p": 5}, "shares_of_the_lowest_empty_state_percent": {"Co 3d": 95, "F 2p": 2, "O 2p": 1, "the rest": 1}}, "structure": {"cell": {"a": 3.112, "b": 4.903, "c": 4.961, "alpha": 101.7, "beta": 96.34, "gamma": 96.57}, "sites": [["Co", "1a", 0, 0, 0], ["O", "2i", 0.0171, 0.7304, 0.2608], ["H", "2i", 0.1909, 0.4399, 0.76], ["H", "2i", 0.1929, 0.7653, 0.4438], ["F", "2i", 0.4219, 0.7818, 0.7711]], "relaxed_in": "r²SCAN+U+rVV10 (U = 2.3 eV on Co)", "starting_structure": "a calculated one, made by putting other elements into a structure from the Materials Project or the Crystallography Open Database and relaxing it with the learned potential PET-OMat"}, "ground_state": {"method": "r²SCAN+U+rVV10", "program": "our DFT code", "energy_above_hull_meV_per_atom": 8, "magnetic_order": "antiferromagnetic"}, "notes_on_the_results": {"notes": ["The remaining notes are on the crystal's structure and ground state.", "The crystal's relaxation began in space group C2/m with 9 atoms in the primitive cell, and didn't keep that symmetry.", "The electrons with a U may settle in several states, and this is the lowest that a search found in this cell."]}, "run_times": {"this_property": ["Our DFT code, r²SCAN+U+rVV10 single point with density of states (18 atoms, 128 k-points, 1,296-point k-mesh for the density of states, spin-polarised): 64 s on 16 vCPUs (Intel Xeon)."]}}